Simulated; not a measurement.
{"formula": "Y6Au5Ga", "space_group": "Immm", "property": "relaxed structure and formation energy", "method": {"name": "r²SCAN", "program": "our DFT code", "known_error": "On alloys and other crystals with few anions or none in our tests, it missed measured formation enthalpies by 0.05 eV per atom and volumes by 1.5% on average. Its competing phases and elements may have used any of our builds. Put on one zero, their energies agreed within 0.13 meV per atom in nine of ten, but about one magnetic run in fifty ended in another state."}, "notes": ["A learned potential took the relaxation's first steps, and DFT finished it. No distortion of lower symmetry was looked for, except any that an order of spins or orbitals brings, so the crystal may be unstable against one.", "The values with spin–orbit coupling rest on a further run, with no atom moved. All the others leave it out. In our tests on six compounds, our DFT code and VASP differed by 0.01 eV per atom on average in the coupling's effect on the formation energy.", "The hull is built from a list of measured and predicted phases of these elements, in the same method. Most of those were relaxed by a learned potential and then loosely by DFT, which in a few left the potential's cell as it was.", "In our tests the cohesive energies of 22 transition metals missed by 0.4 eV per atom on average, and a compound carries its elements' errors in proportion.", "The states at the Fermi level are averaged over about 0.1 eV.", "A label such as Y1 counts that element's sites, in the structure's order.", "The formation energy is relative to hcp Y (ferromagnetic in r²SCAN, unlike the real metal; the moments lower that metal by about 40 meV per Y atom), fcc Au and α-Ga.", "Our list of phases has no other structure of this formula, so none was compared."], "structure": {"cell": {"a": 5.062, "b": 7.207, "c": 15.183}, "sites": [["Y", "4g", 0, 0.2474, 0], ["Y", "8l", 0, 0.2509, 0.3326], ["Au", "2b", 0, 0.5, 0.5], ["Au", "4i", 0, 0, 0.1667], ["Au", "4j", 0.5, 0, 0.3391], ["Ga", "2c", 0.5, 0.5, 0]], "relaxed_in": "r²SCAN", "before_relaxation": {"source": "a calculated one from the Alexandria database", "space_group": "Immm", "cell": {"a": 5.089, "b": 7.259, "c": 15.285}, "sites": [["Y", "4g", 0, 0.2473, 0], ["Y", "8l", 0, 0.2509, 0.3329], ["Au", "2b", 0, 0.5, 0.5], ["Au", "4i", 0, 0, 0.1664], ["Au", "4j", 0.5, 0, 0.3389], ["Ga", "2c", 0.5, 0.5, 0]]}}, "values": {"formation_energy_eV_per_atom": -0.871, "energy_above_hull_meV_per_atom": 54, "cohesive_energy_eV_per_atom": 4.59, "band_gap_eV": 0.0, "states_at_fermi_level_per_eV_per_atom": 0.51, "unenhanced_sommerfeld_coefficient_mJ_per_K2_per_mol_of_atoms": 1.21, "density_g_per_cm3": 9.52, "volume_Å3_per_atom": 23.08, "magnetic_order": "none", "formation_energy_with_spin_orbit_eV_per_atom": -0.893, "band_gap_with_spin_orbit_eV": 0.0, "states_at_fermi_level_with_spin_orbit_per_eV_per_atom": 0.52, "dimensions_of_bonding": 3, "is_polar": false, "nearest_neighbours_Å": {"Y–Au": 3.05, "Y–Ga": 3.12}, "neighbours": {"Y1": "6 Au (2 at 3.05 and 4 at 3.10 Å), 2 Ga at 3.12 Å and 6 Y (1 at 3.57, 4 at 3.59 and 1 at 3.64 Å)", "Y2": "7 Au (3 at 3.10, 3 at 3.11 and 1 at 3.16 Å), 1 Ga at 3.12 Å and 6 Y (2 at 3.56, 3 at 3.59 and 1 at 3.62 Å)", "Au1": "8 Y (4 at 3.10 and 4 at 3.11 Å) and 4 Au at 3.58 Å", "Au2": "8 Y at 3.10 Å and 6 Au (2 at 3.58, 2 at 3.60 and 2 at 3.64 Å)", "Au3": "8 Y (2 at 3.05, 4 at 3.11 and 2 at 3.16 Å), 2 Ga at 3.52 Å and 4 Au (2 at 3.60 and 2 at 3.64 Å)", "Ga": "8 Y at 3.12 Å"}, "lowest_mixture_of_other_formulas": [{"formula": "YAu", "space_group": "Cmcm", "share_of_atoms": 0.833, "formation_energy_eV_per_atom": -0.957, "structure_is_from": "the Materials Project"}, {"formula": "YGa", "space_group": "Cmcm", "share_of_atoms": 0.167, "formation_energy_eV_per_atom": -0.764, "structure_is_from": "the Materials Project"}], "energy_above_that_mixture_meV_per_atom": 54}, "notes_on_the_results": {"notes": ["No lower state came from starting with parallel spins."]}, "run_times": {"relaxation_and_ground_state": ["The learned potential PET-MAD, first guess at the structure, which DFT may not use (12 atoms): 15 s on 4 vCPUs (AMD EPYC).", "Our DFT code, r²SCAN single point, 4 runs (12 atoms): from 13 s (135 k-points, light settings) to 25 s (135 k-points, spin-polarised, light settings) on 4 vCPUs (AMD EPYC), summing to 80 s.", "Our DFT code, r²SCAN single point (12 atoms, 320 k-points): 11 s on 16 vCPUs (AMD EPYC).", "Our DFT code, r²SCAN relaxation, 2 runs (12 atoms): 12 s (135 k-points, 5 steps) and 17 s (320 k-points, 4 steps) on 16 vCPUs (AMD EPYC).", "Our DFT code, r²SCAN single point with band energies (12 atoms, 160 k-points, bands at 162 k-points): 17 s on 16 vCPUs (AMD EPYC).", "Our DFT code, r²SCAN single point with density of states (12 atoms, 72 k-points, 576-point k-mesh for the density of states): 15 s on 16 vCPUs (AMD EPYC).", "Our DFT code, r²SCAN+SOC single point with density of states (12 atoms, 72 k-points, 576-point k-mesh for the density of states): 33 s on 16 vCPUs (AMD EPYC).", "Together these used 34 vCPU-minutes."]}}